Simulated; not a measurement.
{"formula": "Li3Cu4SnO8", "space_group": "C2/m", "property": "Mössbauer parameters", "of": {"nucleus": "119Sn"}, "method": {"name": "r²SCAN", "program": "dft", "known_error": "In our tests its isomer shifts missed 27 measured ones by 0.12 mm/s on average, and its splittings were typically a quarter off, and too large for tin(II)."}, "notes": ["The parameters are for atoms at rest. Velocities are for the γ ray of 23.87 keV. The splitting has the sign of eQVzz, for the excited level's tabulated quadrupole moment Q of −132 mb (Stone, IAEA, INDC(NDS)-0833, 2021).", "The hyperfine field rests on the calculated magnetic order, leaves out its orbital and dipolar parts, and isn't given as a value. At Sb in Pd₂MnSb it was 15% too large (Phys. Rev. C 13, OSTI 7362589).", "The isomer shift is against CaSnO₃ or SnO₂, from the density at the nucleus by a straight line that is fitted to the measured shifts of 27 sites. How well it ranks similar crystals hasn't been tested.", "Spin–orbit coupling is left out, which can move the gradients at and beside Sn. In our tests it moved some heavy elements' by next to nothing, and Bi's in Bi₂Se₃ by over half.", "The gradients are those of the magnetic state, whose order, uneven filling of the orbitals or slight distortion can give a site a gradient or an asymmetry that the structure's symmetry forbids.", "The remaining notes are on the crystal's structure and ground state.", "Without a U, r²SCAN can turn an insulating oxide or halide with moments into a metal.", "r²SCAN can give a metal moments that are too large, or that the real one lacks, and can choose the wrong order."], "caution": "The crystal's structure or ground state is in some doubt; see the notes after the results.", "structure": {"cell": {"a": 10.945, "b": 5.725, "c": 5.731, "beta": 120.13}, "sites": [["Li", "2a", 0, 0, 0], ["Li", "4f", 0.25, 0.25, 0.5], ["Cu", "2b", 0, 0.5, 0], ["Cu", "2c", 0, 0, 0.5], ["Cu", "4e", 0.25, 0.25, 0], ["Sn", "2d", 0, 0.5, 0.5], ["O", "4i", 0.2025, 0, 0.7374], ["O", "4i", 0.28, 0, 0.2507], ["O", "8j", 0.0257, 0.2639, 0.2588]], "relaxed_in": "r²SCAN", "starting_structure": "a calculated one from the Materials Project"}, "values": {"sites": {"Sn": {"isomer_shift_mm_per_s": 0.26, "quadrupole_splitting_mm_per_s": 0.52, "Vzz_1e21_V_per_m2": -6.15, "asymmetry": 0.35, "Vzz_axis": "at 42° to its shortest bond (to O)", "contact_hyperfine_field_T": null}}}, "ground_state": {"method": "r²SCAN", "program": "dft", "energy_above_hull_meV_per_atom": 53, "magnetic_order": "antiferromagnetic", "kind_of_order_is_decided_in_this_method": false}, "notes_on_the_results": {"notes": ["At Sn the calculation gives a contact hyperfine field of size 0.4 T.", "By Löwdin's projections, Sn's valence shell holds 0.85 s and 1.60 p electrons, of which the p orbital along the axis of Vzz holds 0.53 electrons, and the two across it 0.53 each on average. These counts move charge from anions to cations, so they compare only between sites with like neighbours, and to about 0.03 electron. In our tests an imbalance of under 0.2 electron followed the gradient poorly. In a few test crystals an s electron was worth about +3.6 mm/s of shift, and a p electron −0.4.", "The remaining notes are on the crystal's structure and ground state.", "The magnetic order is undecided, since the lowest states are too close to rank with confidence.", "In its magnetic order, a distortion shifts atoms by up to 0.01 Å, which is averaged out in the structure that is given."]}, "run_times": {"this_property": ["r²SCAN single point with electric field gradients, 2 runs (32 atoms, spin-polarised): 88 s (168 k-points) and 6.4 min (336 k-points) on 16 vCPUs.", "r²SCAN single point (32 atoms, 288 k-points, spin-polarised): 8.0 min on 16 vCPUs (Intel Xeon).", "Together these used 4.2 vCPU-hours."]}}